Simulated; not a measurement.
{"material": "amorphous SiO₂/largely crystalline HfO₂ with an oxide layer of 50% Ca and 50% V", "family": "dipole layers between amorphous silica and largely crystalline hafnia", "design": {"dopant": "V", "codopant": "Ca", "share": 50}, "added_cations_1e14_per_cm2": {"Ca": 3.63, "V": 3.63}, "method": "Learned potentials made this structure. NEP89 quenched the two films, and PET-MAD relaxed them, and then, with every mass set to 25 u, melted the middle of the stack at 5000 K, held it at 3200 K for 4.5 ps, cooled it to 1400 K in 9 ps and then to 100 K, and relaxed it. r²SCAN at 500 eV (PAW, Γ point, dipole correction) then relaxed it for up to 12 steps, towards 0.12 eV/Å. Atoms tagged 0 stayed where the potentials put them, and those tagged 2 moved as one body. The undoped stacks' and crystalline oxides' values were calculated beforehand in the DFT code, with the same PAW files. A threshold shift is the vacuum step of a blank, which is the same stack with a layer of HfO₂, less this stack's.", "check_against_measurements": "This method missed its check: for six elements, differences between mean shifts were 0.32 V off, where 0.25 was allowed and predicting no change gives 0.44. That supports a large change's direction, and not its size. The other quantities are unchecked. No measured shift was compared for Ca. No measured shift was compared for V.", "limits": "There is no silicon channel, gate metal or fixed charge, and the layer was put at the interface by hand. The potentials have no explicit long-range electrostatics. PET-MAD's energies favour large dipoles more than r²SCAN's do, so it probably exaggerates differences between layers. The slab's free faces can set its gap. The melt's height is fixed by an assumed volume for each oxide, which the added thickness mostly repeats.", "note": "This is one small glass. Its step scatters from glass to glass by 0.6 to 1.2 V, depending on the layer, so only the mean of many is a prediction. A state's shares are as the DFT code divides it among the atoms, and another division would give other shares.", "zero_of_the_shifts": "The blank only adds HfO₂ to HfO₂, which should shift nothing, yet its vacuum step lies 0.26 ± 0.05 V from that of the stack with no layer, for an unknown cause. So the zero of these shifts is unsure by about that much, and those from the blank were mostly more negative than the measured ones.", "threshold_shift_of_all_cells_V": {"mean": -0.454, "standard_error": 0.074, "cells": 126, "mean_from_the_stack_with_no_layer": -0.197}, "r2SCAN": {"vacuum_step_hafnia_less_silica_eV": -1.278, "slab_gap_eV": 2.531, "highest_filled_state_shares": {"O": 0.95, "Si": 0.04, "Hf": 0.0, "Ca": 0.01, "V": 0.0}, "lowest_empty_state_shares": {"O": 0.26, "Si": 0.01, "Hf": 0.02, "Ca": 0.0, "V": 0.71}, "threshold_shift_V": -0.223, "largest_force_left_eV_per_angstrom": 0.105, "dopants": {"Ca": {"effective_coordination_number": 5.27, "oxygen_bond_angstrom": 2.348, "share_of_its_oxygens_on_Si": 0.45, "share_of_its_oxygens_on_Hf": 0.55}, "V": {"effective_coordination_number": 3.81, "oxygen_bond_angstrom": 1.708, "share_of_its_oxygens_on_Si": 0.27, "share_of_its_oxygens_on_Hf": 0.47}}, "Si_O_Si_bridges": 43, "oxygens_on_one_Si": 10, "O_O_bonds": 0}, "structure_from_the_learned_potentials": {"cell_angstrom": [10.5, 10.5, 29.0], "elements": "O Si O O O O Si O O O Si O O O Si O O Si O Si O Si O O O Si O Si Si O Si Si O O O O Si O O O O O Si O O O O O Si Si Si Si O O O O O O O O Si O O Si Si Si O O Si O Si O O Hf O Hf Hf Hf Hf O Hf O Hf Hf O O Hf O Hf O Hf O Hf O O Hf O O O Hf O Hf O O O O O O O O O O Hf O O O O O O O O O O O Hf Hf Hf O Hf O O Hf O O O O Hf O Hf O Hf O O O Ca O O V O O O O O Ca O V V Ca V O O O O O Ca O", "tags": "0101000010011010010001010111010000100011110111101101010110111110100100111122112212211212121122221111122122211221212221111222122111121211122221211111111111111111111111", "positions_angstrom": [[2.121, 7.28, 5.063], [6.422, 8.893, 9.755], [10.264, 1.556, 7.798], [5.119, 3.816, 13.175], [2.691, 8.242, 7.552], [8.355, 8.876, 6.618], [4.831, 10.38, 5.947], [0.05, 10.174, 5.837], [8.488, 1.203, 11.082], [6.27, 8.581, 8.185], [0.687, 0.964, 6.574], [3.389, 9.935, 11.975], [1.602, 2.72, 9.625], [10.127, 7.461, 5.434], [0.631, 6.453, 11.093], [0.096, 8.623, 7.85], [5.405, 4.219, 6.213], [5.526, 5.27, 12.608], [1.073, 3.748, 7.403], [0.381, 2.865, 8.557], [3.674, 9.359, 5.368], [9.268, 2.612, 11.004], [3.021, 3.514, 5.54], [5.769, 7.526, 10.404], [0.8, 4.905, 5.079], [8.198, 5.346, 11.321], [4.977, 5.238, 11.066], [4.088, 2.667, 12.66], [0.868, 6.426, 5.647], [2.762, 3.248, 12.003], [1.425, 3.586, 5.828], [3.498, 0.993, 8.169], [4.831, 1.484, 5.473], [4.603, 10.494, 7.539], [7.904, 9.239, 10.284], [6.742, 6.724, 6.456], [9.913, 8.779, 6.388], [4.023, 2.496, 7.771], [3.259, 0.728, 9.702], [1.178, 4.941, 10.908], [9.643, 5.661, 14.193], [8.39, 3.786, 11.668], [6.857, 8.356, 6.7], [4.846, 6.458, 13.489], [1.097, 7.091, 12.474], [9.595, 3.229, 9.5], [7.378, 5.511, 9.926], [1.055, 6.288, 7.265], [3.689, 6.908, 14.622], [5.832, 5.956, 9.889], [1.317, 7.613, 8.155], [7.557, 9.35, 14.305], [0.813, 2.128, 5.424], [9.921, 9.705, 12.121], [2.126, 0.716, 7.317], [4.818, 1.674, 11.627], [6.209, 1.663, 15.066], [6.137, 9.443, 5.704], [0.206, 2.574, 11.789], [1.209, 7.258, 9.748], [4.182, 0.336, 10.947], [0.713, 5.727, 16.269], [3.456, 8.461, 14.326], [5.452, 5.758, 6.826], [8.522, 10.116, 11.561], [3.242, 7.932, 6.035], [4.287, 6.706, 6.219], [5.474, 10.031, 10.38], [4.372, 2.923, 6.228], [5.309, 5.519, 8.433], [1.449, 3.38, 11.107], [9.488, 6.28, 11.158], [4.482, 2.07, 20.122], [7.969, 5.968, 18.523], [2.58, 3.396, 21.916], [4.33, 4.811, 22.402], [5.042, 8.73, 16.692], [9.435, 3.245, 19.836], [4.33, 10.058, 22.415], [6.084, 5.923, 22.122], [6.049, 8.452, 19.775], [9.579, 3.393, 21.92], [0.83, 4.808, 22.402], [2.786, 8.396, 19.783], [2.497, 4.28, 18.142], [2.58, 0.671, 22.119], [9.494, 8.576, 19.773], [4.329, 8.684, 23.887], [6.826, 3.236, 16.348], [7.826, 3.435, 23.874], [4.361, 0.678, 18.657], [6.497, 4.52, 17.994], [9.581, 2.142, 23.504], [2.579, 8.644, 21.932], [4.326, 3.439, 23.873], [0.831, 10.056, 22.415], [7.912, 7.758, 14.226], [6.103, 9.28, 15.042], [9.884, 1.536, 19.059], [0.823, 5.438, 18.236], [8.239, 1.827, 16.991], [7.832, 4.808, 22.405], [0.83, 6.242, 23.933], [7.799, 9.858, 20.317], [4.331, 1.0, 23.932], [6.077, 3.398, 21.918], [6.078, 8.646, 21.932], [0.814, 4.234, 20.165], [7.791, 4.662, 20.246], [0.831, 0.998, 23.934], [0.833, 3.437, 23.872], [8.655, 2.76, 14.723], [2.58, 7.389, 23.511], [4.359, 4.534, 20.18], [7.836, 6.242, 23.935], [9.58, 0.665, 22.124], [6.082, 0.671, 22.121], [4.45, 7.3, 20.017], [0.657, 7.982, 14.979], [8.496, 6.534, 16.549], [0.888, 9.388, 20.076], [9.581, 5.921, 22.117], [9.578, 8.642, 21.93], [4.33, 6.244, 23.931], [6.07, 3.325, 19.759], [7.829, 10.056, 22.417], [6.08, 2.146, 23.502], [6.105, 9.902, 18.223], [2.743, 3.207, 19.777], [7.686, 2.116, 20.101], [4.31, 6.877, 16.127], [2.581, 2.147, 23.501], [4.366, 9.89, 20.29], [2.579, 5.923, 22.117], [2.087, 6.865, 18.791], [2.494, 1.485, 18.716], [7.898, 0.667, 18.691], [7.83, 0.997, 23.937], [9.582, 7.389, 23.511], [0.83, 8.684, 23.887], [6.082, 7.392, 23.513], [4.223, 0.46, 16.48], [7.826, 8.683, 23.888], [0.274, 1.342, 15.874], [0.79, 0.273, 17.884], [7.306, 9.838, 12.746], [7.019, 4.921, 15.18], [9.166, 1.421, 15.522], [9.213, 9.666, 18.149], [6.038, 1.955, 18.134], [4.693, 3.262, 16.232], [7.1, 5.741, 12.512], [6.108, 7.408, 17.906], [5.075, 8.727, 12.77], [9.41, 4.42, 18.191], [4.59, 1.773, 15.439], [0.775, 6.402, 14.691], [1.415, 9.238, 13.005], [8.187, 6.179, 14.96], [3.454, 9.207, 18.007], [7.723, 7.345, 19.969], [3.621, 1.823, 13.98], [8.647, 10.282, 15.004], [9.9, 6.827, 18.905], [4.251, 5.802, 18.191], [2.472, 5.874, 14.41]]}, "structure_after_r2SCAN": {"cell_angstrom": [10.5, 10.5, 29.0], "elements": "O Si O O O O Si O O O Si O O O Si O O Si O Si O Si O O O Si O Si Si O Si Si O O O O Si O O O O O Si O O O O O Si Si Si Si O O O O O O O O Si O O Si Si Si O O Si O Si O O Hf O Hf Hf Hf Hf O Hf O Hf Hf O O Hf O Hf O Hf O Hf O O Hf O O O Hf O Hf O O O O O O O O O O Hf O O O O O O O O O O O Hf Hf Hf O Hf O O Hf O O O O Hf O Hf O Hf O O O Ca O O V O O O O O Ca O V V Ca V O O O O O Ca O", "tags": "0101000010011010010001010111010000100011110111101101010110111110100100111122112212211212121122221111122122211221212221111222122111121211122221211111111111111111111111", "positions_angstrom": [[2.121, 7.28, 5.063], [6.566, 8.862, 9.733], [10.264, 1.556, 7.798], [5.262, 3.835, 13.141], [2.691, 8.242, 7.552], [8.355, 8.876, 6.618], [4.831, 10.38, 5.947], [0.05, 10.174, 5.837], [8.699, 1.115, 11.038], [6.27, 8.581, 8.185], [0.687, 0.964, 6.574], [3.605, 9.903, 11.989], [1.633, 2.63, 9.584], [10.127, 7.461, 5.434], [0.778, 6.362, 11.059], [0.096, 8.623, 7.85], [5.405, 4.219, 6.213], [5.714, 5.27, 12.56], [1.073, 3.748, 7.403], [0.381, 2.865, 8.557], [3.674, 9.359, 5.368], [9.388, 2.563, 11.019], [3.021, 3.514, 5.54], [5.98, 7.482, 10.402], [0.8, 4.905, 5.079], [8.322, 5.232, 11.244], [5.101, 5.226, 11.047], [4.268, 2.647, 12.635], [0.868, 6.426, 5.647], [2.899, 3.124, 11.967], [1.425, 3.586, 5.828], [3.498, 0.993, 8.169], [4.831, 1.484, 5.473], [4.603, 10.494, 7.539], [8.085, 9.197, 10.149], [6.742, 6.724, 6.456], [9.913, 8.779, 6.388], [4.023, 2.496, 7.771], [3.37, 0.696, 9.717], [1.416, 4.892, 10.813], [10.042, 5.516, 14.139], [8.438, 3.679, 11.67], [6.857, 8.356, 6.7], [5.161, 6.513, 13.442], [1.274, 6.972, 12.449], [9.644, 3.248, 9.527], [7.481, 5.402, 9.856], [1.055, 6.288, 7.265], [4.057, 6.916, 14.625], [5.949, 5.921, 9.855], [1.317, 7.613, 8.155], [7.993, 9.216, 14.196], [0.813, 2.128, 5.424], [10.22, 9.582, 11.873], [2.126, 0.716, 7.317], [4.995, 1.658, 11.591], [6.601, 1.636, 14.92], [6.137, 9.443, 5.704], [0.327, 2.601, 11.79], [1.267, 7.251, 9.744], [4.346, 0.314, 10.928], [1.154, 5.704, 16.191], [3.835, 8.486, 14.418], [5.452, 5.758, 6.826], [8.788, 10.01, 11.418], [3.242, 7.932, 6.035], [4.287, 6.706, 6.219], [5.655, 10.008, 10.397], [4.372, 2.923, 6.228], [5.309, 5.519, 8.433], [1.596, 3.323, 11.062], [9.65, 6.112, 11.106], [5.02, 1.986, 20.051], [8.503, 5.875, 18.458], [3.127, 3.302, 21.841], [4.878, 4.717, 22.326], [5.512, 8.654, 16.638], [9.977, 3.159, 19.757], [4.877, 9.964, 22.34], [6.632, 5.829, 22.046], [6.577, 8.365, 19.7], [10.126, 3.299, 21.845], [1.377, 4.714, 22.326], [3.31, 8.31, 19.718], [3.021, 4.197, 18.06], [3.127, 0.577, 22.044], [10.029, 8.485, 19.694], [4.876, 8.59, 23.812], [7.284, 3.117, 16.282], [8.373, 3.341, 23.799], [4.891, 0.61, 18.594], [7.037, 4.417, 17.92], [10.128, 2.048, 23.428], [3.126, 8.551, 21.856], [4.874, 3.345, 23.797], [1.378, 9.962, 22.34], [8.331, 7.626, 14.123], [6.567, 9.21, 14.983], [10.402, 1.467, 18.923], [1.35, 5.35, 18.143], [8.703, 1.675, 16.834], [8.379, 4.714, 22.33], [1.377, 6.149, 23.857], [8.342, 9.773, 20.23], [4.878, 0.906, 23.857], [6.624, 3.304, 21.842], [6.625, 8.552, 21.857], [1.355, 4.145, 20.089], [8.336, 4.571, 20.172], [1.378, 0.904, 23.858], [1.38, 3.343, 23.797], [9.183, 2.639, 14.568], [3.128, 7.296, 23.436], [4.901, 4.446, 20.101], [8.383, 6.148, 23.86], [10.127, 0.571, 22.049], [6.629, 0.577, 22.046], [4.974, 7.225, 19.966], [0.992, 7.944, 14.886], [8.93, 6.42, 16.458], [1.418, 9.308, 20.01], [10.129, 5.827, 22.042], [10.126, 8.548, 21.855], [4.877, 6.15, 23.856], [6.611, 3.231, 19.69], [8.376, 9.962, 22.342], [6.628, 2.052, 23.427], [6.622, 9.814, 18.134], [3.278, 3.136, 19.703], [8.233, 2.024, 20.013], [4.745, 6.798, 16.088], [3.128, 2.053, 23.426], [4.907, 9.809, 20.214], [3.126, 5.829, 22.041], [2.6, 6.783, 18.731], [3.02, 1.407, 18.658], [8.44, 0.576, 18.605], [8.378, 0.903, 23.862], [10.129, 7.295, 23.436], [1.378, 8.59, 23.812], [6.629, 7.298, 23.438], [4.719, 0.397, 16.409], [8.373, 8.589, 23.813], [0.755, 1.211, 15.754], [1.333, 0.194, 17.789], [7.656, 9.698, 12.655], [7.444, 4.771, 15.079], [9.652, 1.297, 15.373], [9.751, 9.571, 18.069], [6.566, 1.865, 18.066], [5.159, 3.183, 16.24], [7.287, 5.697, 12.439], [6.591, 7.32, 17.843], [5.382, 8.798, 12.792], [9.949, 4.326, 18.114], [4.994, 1.74, 15.376], [1.14, 6.364, 14.603], [1.631, 9.155, 12.918], [8.592, 6.047, 14.882], [3.957, 9.134, 17.946], [8.255, 7.261, 19.889], [3.908, 1.809, 13.993], [9.123, 10.158, 14.828], [10.419, 6.741, 18.81], [4.778, 5.727, 18.144], [2.847, 5.902, 14.316]]}, "run_times": ["melt and quench of 2 cells with the learned potential PET-MAD, 64 runs (166 atoms): 2,355 to 5,177 s each on 4 vCPUs (AMD EPYC, Intel Xeon).", "r²SCAN relaxation, 128 runs (166 atoms): 123 to 894 s each on 16 vCPUs (AMD EPYC, Intel Xeon).", "HSE06 single point, 4 runs (166 atoms): 862 to 1,132 s each on 16 vCPUs (Intel Xeon)."]}